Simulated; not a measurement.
{"material": "an amorphous solid of 64.0% SiO₂, 36.0% Li₂O by moles", "nominal_atomic_percent": {"Li": 24.0, "O": 54.67, "Si": 21.33}, "how_its_cells_were_made": "The learned potential PET-MAD-S 1.6 cooled 6 melts of about 100 atoms (starting temperature 3400 to 4400 K) at 93 to 120 K/ps, with its pressure corrected to DFT's, to 45% of their starting temperature, and then to 300 K in a few ps. VASP, in r²SCAN+rVV10 without spin, then relaxed each glass's atoms and volume at 0 K. Springs kept the hot anions from pairing. So fast a quench leaves more disorder than a real glass has, and the composition may really crystallise or unmix.", "cell": "Number 1 of 6. One cell's values scatter about the glass's.", "atoms_in_the_cell": {"Li": 24, "O": 54, "Si": 21}, "structure": {"method": "A learned potential's quench, last relaxed in r²SCAN+rVV10 by our DFT code.", "cubic_cell_side_angstrom": 10.483, "positions_angstrom": {"Li": [[9.96, 8.82, 3.25], [8.74, 0.54, 2.5], [8.44, 6.97, 2.27], [7.59, 3.21, 8.61], [6.99, 8.63, 4.19], [3.56, 6.28, 1.96], [8.69, 3.86, 4.28], [3.17, 3.62, 7.3], [4.2, 1.66, 1.49], [10.39, 2.16, 0.78], [5.65, 3.26, 6.69], [6.63, 4.34, 0.92], [1.65, 5.46, 8.14], [6.1, 5.62, 3.7], [5.08, 4.37, 8.93], [1.78, 8.1, 3.46], [2.94, 8.33, 0.61], [0.43, 5.58, 3.57], [0.51, 4.16, 5.66], [1.22, 2.53, 3.87], [3.44, 6.15, 9.91], [5.04, 8.86, 8.65], [4.93, 9.68, 6.16], [2.17, 10.3, 4.93]], "O": [[7.69, 1.84, 6.2], [6.83, 7.53, 0.93], [6.52, 1.68, 9.39], [6.77, 9.85, 5.5], [3.6, 5.52, 8.09], [9.74, 5.97, 8.89], [5.49, 6.53, 6.44], [9.98, 2.58, 5.07], [9.56, 8.12, 5.25], [9.68, 0.14, 6.14], [0.01, 3.65, 9.83], [6.62, 10.18, 0.54], [6.58, 6.96, 8.82], [7.96, 4.29, 10.14], [7.09, 1.36, 3.69], [9.87, 5.58, 1.01], [3.97, 3.78, 5.46], [8.06, 6.58, 6.67], [1.34, 7.37, 8.32], [3.62, 8.07, 7.26], [9.66, 2.24, 7.77], [2.93, 6.17, 5.63], [1.99, 6.42, 0.6], [5.26, 5.43, 0.16], [3.47, 0.18, 2.42], [8.64, 1.42, 0.81], [4.25, 5.45, 3.42], [3.82, 9.35, 4.69], [7.03, 3.98, 3.15], [9.63, 8.6, 7.93], [5.05, 0.01, 7.91], [3.85, 1.06, 10.03], [1.34, 1.63, 9.23], [7.61, 6.82, 4.01], [6.17, 2.22, 1.34], [4.53, 2.72, 8.13], [1.24, 9.08, 6.37], [5.26, 1.58, 5.57], [8.25, 9.14, 2.45], [1.77, 4.43, 4.09], [4.69, 2.5, 3.28], [4.49, 7.86, 10.12], [1.05, 9.88, 3.26], [0.31, 7.23, 2.62], [3.29, 8.07, 2.4], [1.31, 3.76, 7.5], [2.59, 1.6, 4.85], [6.62, 4.51, 7.66], [5.68, 9.14, 2.76], [1.26, 1.8, 2.06], [10.36, 7.93, 0.0], [9.66, 5.41, 4.91], [1.79, 10.19, 0.6], [2.33, 9.81, 8.64]], "Si": [[4.99, 1.33, 8.76], [0.52, 2.83, 8.51], [3.93, 6.5, 6.86], [0.52, 6.81, 1.09], [6.74, 6.08, 7.44], [10.06, 9.11, 6.43], [5.78, 6.91, 10.28], [4.07, 9.26, 3.13], [6.87, 9.03, 1.64], [10.28, 7.5, 8.93], [2.15, 8.62, 7.63], [2.34, 0.48, 9.77], [8.7, 6.65, 5.17], [6.72, 0.9, 5.26], [4.0, 2.26, 4.77], [9.41, 4.86, 10.09], [7.13, 1.25, 0.36], [6.29, 2.59, 2.93], [1.81, 0.31, 2.19], [9.33, 1.73, 6.24], [3.21, 4.97, 4.51]]}}, "density": {"method": "The volume that VASP's r²SCAN+rVV10 gave after the learned potential's quench.", "known_error": "It was 4% from the measured density (root mean square) in 45 oxide glasses and dense films.", "g_per_cm3": 2.34}, "thermal_conductivity": {"method": "Calculated by the harmonic theory of Allen and Feldman, in r²SCAN+rVV10 without spin, by our plane-wave PAW DFT code. That relaxed the cell's atoms again at its volume, to 0.003 eV/Å, and found its force constants by perturbation theory, at 500 eV and Γ. They were interpolated to 4×4×4 wavevectors, with the long-ranged forces of the Born charges. A mode's diffusivity sums its couplings to the others by the heat flux, and we gave that sum's delta function a Gaussian's standard deviation of 1.4 meV, which is four spacings of the lower half of the modes. The modes have Bose–Einstein statistics, and the structure is frozen at every temperature. Anharmonicity, the long free paths of sound waves, any electrons' heat and a film's interfaces are left out.", "known_error": "It usually reads low, and it failed its check on films. For about 55 bulk oxide glasses at room temperature, it gave a median 0.8 of the measured value, and 0.65 to 1.1 for eight in ten. About a quarter of those were measured as diffusivities, which we multiplied by our own heat capacities. For 19 oxide and nitride films the median was 0.8 too, but that range was 0.5 to 1.6, and it predicted the changes between one laboratory's films no better than assuming none. In–Zn and In–Ga–Zn oxides read 0.45 to 0.75, and no oxide of Hf or Zr could be checked. Other temperatures are nearly unchecked, and the cold values can be much lower still, as Si₃N₄'s was at 100 K.", "at_300_k_w_per_m_k": 1.0, "along_x_y_and_z_at_300_k_w_per_m_k": [1.01, 1.1, 0.897], "by_temperature_w_per_m_k": {"100 K": 0.444, "150 K": 0.658, "200 K": 0.812, "250 K": 0.923, "300 K": 1.0, "400 K": 1.11, "500 K": 1.17, "600 K": 1.21}}, "dielectric_response": {"method": "Perturbation theory in r²SCAN+rVV10 by our DFT code, on a shifted 2×2×2 mesh, with the ions' part from the harmonic modes at Γ. One soft mode can dominate that part in a cell.", "known_error": "These weren't themselves checked against measurements. In 356 oxide cells both constants were a median 2% above those of a method in VASP, whose static constant erred by about 25% against measured oxides. That one was 1.6 to 1.8 times too high for five of nine films with much La or Zr, and only 0.4 to 0.6 of the four highest measured constants, those of Nb₂O₅, SrTa₂O₆, LaLuO₃ and a bismuth borate.", "electronic_dielectric_constant": 2.38, "static_dielectric_constant": 5.91, "mean_born_charges_e": {"Li": 1.03, "O": -1.64, "Si": 3.03}}, "run_times": ["r²SCAN+rVV10 relaxation, perturbation theory with a field and Allen–Feldman sums in our DFT code (99 atoms): 340 s on 16 vCPUs (AMD EPYC)."]}